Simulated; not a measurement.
{"formula": "CaSnSb", "space_group": "Cmcm", "property": "electric field gradients and quadrupole couplings", "method": {"name": "r²SCAN+rVV10", "program": "dft", "known_error": "In our tests on 74 crystals, 83 quadrupole couplings of various elements lay typically 10% from the measured ones, and within 25% four times in five, though small ones can be far off."}, "notes": ["The gradients are for atoms at rest. Vzz is the tensor's principal value of largest size. A coupling is the size of eQVzz/h, for the isotope's tabulated quadrupole moment Q (Stone, IAEA, INDC(NDS)-0833, 2021).", "Spin–orbit coupling is left out, which can move the gradients at and beside Sn and Sb. In our tests it moved some heavy elements' by next to nothing, and Bi's in Bi₂Se₃ by over half."], "caution": "Some of these results are doubtful; see the notes after them.", "values": {"sites": {"Ca": {"Vzz_1e21_V_per_m2": 1.33, "asymmetry": 0.22, "isotope": "43Ca", "quadrupole_coupling_size_MHz": 1.31, "highest_NQR_line_MHz": 0.28}, "Sn": {"Vzz_1e21_V_per_m2": -6.86, "asymmetry": 0.68}, "Sb": {"Vzz_1e21_V_per_m2": -35.6, "asymmetry": 0.75, "Vzz_axis": "along a", "isotope": "121Sb", "quadrupole_coupling_size_MHz": 467, "highest_NQR_line_MHz": 129}}}, "structure": {"cell": {"a": 4.557, "b": 16.927, "c": 4.267}, "sites": [["Ca", "4c", 0, 0.0956, 0.25], ["Sn", "4c", 0, 0.739, 0.25], ["Sb", "4c", 0, 0.4336, 0.25]], "relaxed_in": "r²SCAN+rVV10", "starting_structure": "a calculated one from the Alexandria database"}, "ground_state": {"method": "r²SCAN+rVV10", "program": "dft", "energy_above_hull_meV_per_atom": 109, "magnetic_order": "none"}, "notes_on_the_results": {"notes": ["By Löwdin's projections, Sb's p orbital along the axis of Vzz holds 1.44 electrons, and the two across it 1.06 each on average. These counts move charge from anions to cations, so they compare only between sites with like neighbours, and to about 0.03 electron. In our tests such counts followed large changes of a gradient, but not always those of about 10%.", "At Ca and Sn, a coarser mesh of k-points may change the gradient by up to a quarter, or by 0.04 × 10²¹ V/m² where it is small."]}, "run_times": {"this_property": ["r²SCAN+rVV10 single point with electric field gradients, 2 runs (6 atoms): 11 s (1,188 k-points) and 17 s (2,376 k-points) on 16 vCPUs (Intel Xeon).", "r²SCAN+rVV10 single point (6 atoms, 512 k-points): 40 s on 4 vCPUs (Intel Xeon).", "Together these used 10 vCPU-minutes."]}}